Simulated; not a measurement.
{"formula": "NiIrGa", "space_group": "C2/m", "property": "Mössbauer parameters", "of": {"nucleus": "193Ir"}, "method": {"name": "r²SCAN", "program": "dft", "known_error": "These runs use the DFT code's usual PAW data, as the ground state did."}, "notes": ["The hyperfine field rests on the calculated magnetic order, leaves out its orbital and dipolar parts, which can be as large, and isn't given as a value. It has hardly been tested at this nucleus, and may be several times off.", "Spin–orbit coupling is left out, which can move the gradients at and beside Ir. In our tests it moved some heavy elements' by next to nothing, and Bi's in Bi₂Se₃ by over half.", "The gradients are those of the magnetic state, whose order, uneven filling of the orbitals or slight distortion can give a site a gradient or an asymmetry that the structure's symmetry forbids.", "The remaining notes are on the crystal's structure and ground state.", "r²SCAN can give a metal moments that are too large, or that the real one lacks, and can choose the wrong order."], "structure": {"cell": {"a": 7.896, "b": 3.875, "c": 5.157, "beta": 101.46}, "sites": [["Ni", "2a", 0, 0, 0], ["Ni", "2c", 0, 0, 0.5], ["Ir", "4i", 0.3314, 0, 0.1779], ["Ga", "4i", 0.3413, 0, 0.6764]], "relaxed_in": "r²SCAN", "starting_structure": "a calculated one from the Alexandria database"}, "values": {"sites": {"Ir": {"isomer_shift_mm_per_s": -0.33, "quadrupole_splitting_mm_per_s": 2.19, "Vzz_1e21_V_per_m2": 14.0, "asymmetry": 0.26, "Vzz_axis": "at 51° to its shortest bond (to Ga)", "contact_hyperfine_field_T": null}}}, "ground_state": {"method": "r²SCAN", "program": "dft", "energy_above_hull_meV_per_atom": 17, "magnetic_order": "ferromagnetic"}, "notes_on_the_results": {"notes": ["The parameters are for atoms at rest. Velocities are for the γ ray of 73 keV. The splitting has the sign of eQVzz, for the ground level's tabulated quadrupole moment Q of +751 mb (Stone, IAEA, INDC(NDS)-0833, 2021).", "At Ir the calculation gives a contact hyperfine field of −22.1 T, counted as positive along the crystal's net spin moment.", "By Löwdin's projections in the DFT code, Ir's d orbitals hold 8.15 electrons, and dxy + dx²−y² − (dxz + dyz)/2 − dz² is −0.03, with z along the axis of Vzz. These counts move charge from anions to cations, so they compare only between sites with like neighbours, and to about 0.03 electron. A positive imbalance makes Vzz more positive, but uneven p orbitals, which aren't counted, often outweigh it.", "The isomer shift is against Ir metal, from the density at the nucleus by a straight line that is fitted to the measured shifts of 7 sites. So few sites make the known error itself unsure, and five of them are complex ions, which we calculated in salts of our own choice."]}, "run_times": {"this_property": ["r²SCAN single point with electric field gradients (6 atoms, 5,184 k-points, spin-polarised): 3.5 min on 16 vCPUs (Intel Xeon).", "r²SCAN single point with electric field gradients on a coarser k-mesh as a check (6 atoms, 2,688 k-points, spin-polarised): 1.8 min on 16 vCPUs (Intel Xeon).", "r²SCAN single point (6 atoms, 1,470 k-points, spin-polarised): 47 s on 16 vCPUs (AMD EPYC).", "Together these used 97 vCPU-minutes."]}}